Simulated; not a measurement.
{"series": "the step X–H + H′₂ → X–H′ + HH′ (X is the site's own atom), at the dangling bonds in a stack of SiO₂ on relaxed Si₀.₅Ge₀.₅(001)", "what_changes": "the site", "about": "These values are gathered from the members' own records, and the series may have further members that aren't given here. A pair of members is compared in the methods that have both. The methods disagree on it if two put it in opposite orders, each by more than any stated margin, and it's otherwise too close to tell if one is within that margin. Signs are counted likewise. A percentage is null where the mean size is within the margin. Agreement between methods doesn't show that they're right.", "quantities": [{"quantity": "the barrier from the start, in eV", "methods_and_checks": ["Plane-wave PAW DFT, with waves that fade out about a cutoff of 510 eV and end at 561, the one k-point (¼, ¼, ¼) and 0.01 eV of Gaussian smearing. A learned potential proposed each route, and r²SCAN and HSE06 each relaxed its ends and its elastic band, unless a member's note says otherwise. The other hybrids are single points on HSE06's path, and the other functionals on r²SCAN's. Each member has its own lowest route, so the partner atoms can differ, as well as what the series changes. A route has a start and an end. Each is this route's own local minimum, with the reactants or the products side by side, and their lowest form can lie well under it. Against 10 measured activation energies of H₂'s reaction with dangling bonds and of the H's loss, with zero-point terms, HSE06 was 0.35 eV off on average (16% of their size). That missed our marks, but beat predicting no change between like cases. The others' mean misses were: HISS 0.36 eV (17%), r²SCAN 0.39 eV (18%). At the Si and Ge of a channel, its barriers counted from H₂ in the gas were on average 0.33 eV too low (21%), and its energies to free an H atom 0.48 eV too high (18%). Some of the measured barriers count from H₂ dissolved in the oxide, which could move that first error by 0.1 eV (6%) either way. Those are all in Si, SiGe, SiC or SiO₂, and no other material's, passivant's or step's energy was checked."], "members": [{"member": "a dangling bond on Ge, backed by two Si and one Ge, at H106, 0.9 Å into the Si₀.₅Ge₀.₅ from interface 1, relaxed Si₀.₅Ge₀.₅(001) under SiO₂", "note": "The two functionals' paths differ, so only the values on HSE06's, whose climbed top is the lower, are given here. HSE06's band came to another top than r²SCAN's, with an atom over 0.7 Å away. So their barriers differ by the route as well as by the functional, and the top's vibrations aren't those of HSE06's.", "HSE06": 2.8, "HISS": 3.04}, {"member": "a dangling bond on Ge, backed by two Si and one Ge, at H109, 0.5 Å into the Si₀.₅Ge₀.₅ from interface 2, relaxed Si₀.₅Ge₀.₅(001) under SiO₂", "HSE06": 2.2, "HISS": 2.51, "r²SCAN": 2.17, "r²SCAN+rVV10": 2.14, "RPBE": 1.92}], "agreement": {"margin": 0.05, "all methods": {"on_each_member's_sign": {"agree": 2, "disagree": 0}, "on_each_pair's_order": {"agree": 1, "disagree": 0}}, "HISS against HSE06": {"on_each_member's_sign": {"agree": 2, "disagree": 0}, "on_each_pair's_order": {"agree": 1, "disagree": 0}, "mean_difference": 0.275, "mean_absolute_difference_as_percent_of_the_mean_size": 11.0, "mean_absolute_difference_in_changes_between_members_as_percent_of_their_mean_size": 11.7}}}, {"quantity": "the reverse barrier, in eV", "methods_and_checks": ["Plane-wave PAW DFT, with waves that fade out about a cutoff of 510 eV and end at 561, the one k-point (¼, ¼, ¼) and 0.01 eV of Gaussian smearing. A learned potential proposed each route, and r²SCAN and HSE06 each relaxed its ends and its elastic band, unless a member's note says otherwise. The other hybrids are single points on HSE06's path, and the other functionals on r²SCAN's. Each member has its own lowest route, so the partner atoms can differ, as well as what the series changes. A route has a start and an end. Each is this route's own local minimum, with the reactants or the products side by side, and their lowest form can lie well under it. Against 10 measured activation energies of H₂'s reaction with dangling bonds and of the H's loss, with zero-point terms, HSE06 was 0.35 eV off on average (16% of their size). That missed our marks, but beat predicting no change between like cases. The others' mean misses were: HISS 0.36 eV (17%), r²SCAN 0.39 eV (18%). At the Si and Ge of a channel, its barriers counted from H₂ in the gas were on average 0.33 eV too low (21%), and its energies to free an H atom 0.48 eV too high (18%). Some of the measured barriers count from H₂ dissolved in the oxide, which could move that first error by 0.1 eV (6%) either way. Those are all in Si, SiGe, SiC or SiO₂, and no other material's, passivant's or step's energy was checked."], "members": [{"member": "a dangling bond on Ge, backed by two Si and one Ge, at H106, 0.9 Å into the Si₀.₅Ge₀.₅ from interface 1, relaxed Si₀.₅Ge₀.₅(001) under SiO₂", "note": "The two functionals' paths differ, so only the values on HSE06's, whose climbed top is the lower, are given here. HSE06's band came to another top than r²SCAN's, with an atom over 0.7 Å away. So their barriers differ by the route as well as by the functional, and the top's vibrations aren't those of HSE06's.", "HSE06": 2.8, "HISS": 3.04}, {"member": "a dangling bond on Ge, backed by two Si and one Ge, at H109, 0.5 Å into the Si₀.₅Ge₀.₅ from interface 2, relaxed Si₀.₅Ge₀.₅(001) under SiO₂", "HSE06": 2.2, "HISS": 2.52, "r²SCAN": 2.17, "r²SCAN+rVV10": 2.14, "RPBE": 1.91}], "agreement": {"margin": 0.05, "all methods": {"on_each_member's_sign": {"agree": 2, "disagree": 0}, "on_each_pair's_order": {"agree": 1, "disagree": 0}}, "HISS against HSE06": {"on_each_member's_sign": {"agree": 2, "disagree": 0}, "on_each_pair's_order": {"agree": 1, "disagree": 0}, "mean_difference": 0.28, "mean_absolute_difference_as_percent_of_the_mean_size": 11.2, "mean_absolute_difference_in_changes_between_members_as_percent_of_their_mean_size": 13.3}}}, {"quantity": "the reaction energy, in eV", "methods_and_checks": ["Plane-wave PAW DFT, with waves that fade out about a cutoff of 510 eV and end at 561, the one k-point (¼, ¼, ¼) and 0.01 eV of Gaussian smearing. A learned potential proposed each route, and r²SCAN and HSE06 each relaxed its ends and its elastic band, unless a member's note says otherwise. The other hybrids are single points on HSE06's path, and the other functionals on r²SCAN's. Each member has its own lowest route, so the partner atoms can differ, as well as what the series changes. A route has a start and an end. Each is this route's own local minimum, with the reactants or the products side by side, and their lowest form can lie well under it. Against 10 measured activation energies of H₂'s reaction with dangling bonds and of the H's loss, with zero-point terms, HSE06 was 0.35 eV off on average (16% of their size). That missed our marks, but beat predicting no change between like cases. The others' mean misses were: HISS 0.36 eV (17%), r²SCAN 0.39 eV (18%). At the Si and Ge of a channel, its barriers counted from H₂ in the gas were on average 0.33 eV too low (21%), and its energies to free an H atom 0.48 eV too high (18%). Some of the measured barriers count from H₂ dissolved in the oxide, which could move that first error by 0.1 eV (6%) either way. Those are all in Si, SiGe, SiC or SiO₂, and no other material's, passivant's or step's energy was checked."], "members": [{"member": "a dangling bond on Ge, backed by two Si and one Ge, at H106, 0.9 Å into the Si₀.₅Ge₀.₅ from interface 1, relaxed Si₀.₅Ge₀.₅(001) under SiO₂", "note": "HSE06's band came to another top than r²SCAN's, with an atom over 0.7 Å away. So their barriers differ by the route as well as by the functional, and the top's vibrations aren't those of HSE06's.", "HSE06": 0.0, "HISS": 0.0, "r²SCAN": 0.0, "r²SCAN+rVV10": 0.0, "RPBE": 0.0}, {"member": "a dangling bond on Ge, backed by two Si and one Ge, at H109, 0.5 Å into the Si₀.₅Ge₀.₅ from interface 2, relaxed Si₀.₅Ge₀.₅(001) under SiO₂", "HSE06": 0.0, "HISS": 0.0, "r²SCAN": 0.0, "r²SCAN+rVV10": 0.0, "RPBE": 0.0}], "agreement": {"margin": 0.05, "all methods": {"on_each_member's_sign": {"agree": 0, "disagree": 0, "too_close_to_tell": 2}, "on_each_pair's_order": {"agree": 0, "disagree": 0, "too_close_to_tell": 1}}, "HISS against HSE06": {"on_each_member's_sign": {"agree": 0, "disagree": 0, "too_close_to_tell": 2}, "on_each_pair's_order": {"agree": 0, "disagree": 0, "too_close_to_tell": 1}, "mean_difference": 0.0, "mean_absolute_difference_as_percent_of_the_mean_size": null, "mean_absolute_difference_in_changes_between_members_as_percent_of_their_mean_size": null}, "r²SCAN against HSE06": {"on_each_member's_sign": {"agree": 0, "disagree": 0, "too_close_to_tell": 2}, "on_each_pair's_order": {"agree": 0, "disagree": 0, "too_close_to_tell": 1}, "mean_difference": 0.0, "mean_absolute_difference_as_percent_of_the_mean_size": null, "mean_absolute_difference_in_changes_between_members_as_percent_of_their_mean_size": null}, "r²SCAN+rVV10 against HSE06": {"on_each_member's_sign": {"agree": 0, "disagree": 0, "too_close_to_tell": 2}, "on_each_pair's_order": {"agree": 0, "disagree": 0, "too_close_to_tell": 1}, "mean_difference": 0.0, "mean_absolute_difference_as_percent_of_the_mean_size": null, "mean_absolute_difference_in_changes_between_members_as_percent_of_their_mean_size": null}, "RPBE against HSE06": {"on_each_member's_sign": {"agree": 0, "disagree": 0, "too_close_to_tell": 2}, "on_each_pair's_order": {"agree": 0, "disagree": 0, "too_close_to_tell": 1}, "mean_difference": 0.0, "mean_absolute_difference_as_percent_of_the_mean_size": null, "mean_absolute_difference_in_changes_between_members_as_percent_of_their_mean_size": null}}}, {"quantity": "the top's height over the separated reactants, with the site neutral, any molecule in the gas and any carrier at the band edge of Si₀.₅Ge₀.₅, in eV", "methods_and_checks": ["Plane-wave PAW DFT, with waves that fade out about a cutoff of 510 eV and end at 561, the one k-point (¼, ¼, ¼) and 0.01 eV of Gaussian smearing. A learned potential proposed each route, and r²SCAN and HSE06 each relaxed its ends and its elastic band, unless a member's note says otherwise. The other hybrids are single points on HSE06's path, and the other functionals on r²SCAN's. Each member has its own lowest route, so the partner atoms can differ, as well as what the series changes. A route has a start and an end. Each is this route's own local minimum, with the reactants or the products side by side, and their lowest form can lie well under it. Against 10 measured activation energies of H₂'s reaction with dangling bonds and of the H's loss, with zero-point terms, HSE06 was 0.35 eV off on average (16% of their size). That missed our marks, but beat predicting no change between like cases. The others' mean misses were: HISS 0.36 eV (17%), r²SCAN 0.39 eV (18%). At the Si and Ge of a channel, its barriers counted from H₂ in the gas were on average 0.33 eV too low (21%), and its energies to free an H atom 0.48 eV too high (18%). Some of the measured barriers count from H₂ dissolved in the oxide, which could move that first error by 0.1 eV (6%) either way. Those are all in Si, SiGe, SiC or SiO₂, and no other material's, passivant's or step's energy was checked."], "members": [{"member": "a dangling bond on Ge, backed by two Si and one Ge, at H106, 0.9 Å into the Si₀.₅Ge₀.₅ from interface 1, relaxed Si₀.₅Ge₀.₅(001) under SiO₂", "note": "The two functionals' paths differ, so only the values on HSE06's, whose climbed top is the lower, are given here. HSE06's band came to another top than r²SCAN's, with an atom over 0.7 Å away. So their barriers differ by the route as well as by the functional, and the top's vibrations aren't those of HSE06's.", "HSE06": 2.85, "HISS": 3.07}, {"member": "a dangling bond on Ge, backed by two Si and one Ge, at H109, 0.5 Å into the Si₀.₅Ge₀.₅ from interface 2, relaxed Si₀.₅Ge₀.₅(001) under SiO₂", "HSE06": 2.53, "HISS": 2.77, "r²SCAN": 2.42, "r²SCAN+rVV10": 2.3, "RPBE": 2.53}], "agreement": {"margin": 0.05, "all methods": {"on_each_member's_sign": {"agree": 2, "disagree": 0}, "on_each_pair's_order": {"agree": 1, "disagree": 0}}, "HISS against HSE06": {"on_each_member's_sign": {"agree": 2, "disagree": 0}, "on_each_pair's_order": {"agree": 1, "disagree": 0}, "mean_difference": 0.23, "mean_absolute_difference_as_percent_of_the_mean_size": 8.6, "mean_absolute_difference_in_changes_between_members_as_percent_of_their_mean_size": 6.3}}}]}